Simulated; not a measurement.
{"formula": "CuMn4AlSe8", "space_group": "F-43m", "property": "band gap", "method": {"name": "HSE06, without phonons or spin–orbit coupling", "program": "dft", "known_error": "In our tests HSE06 and r²SCAN disagreed on which magnets are half-metals, as on Co₂MnSi and Co₂FeSi, and we have no test of one spin's gap against measurement."}, "notes": ["HSE06 exaggerates a metal's splitting of the spins, and can make a half-metal of one that really has no such gap, or no moments.", "The calculation keeps the crystal's symmetry, so it could miss a gap that needs orbitals or charges to order, or atoms to pair.", "The remaining notes are on the crystal's structure and ground state.", "Without a U, r²SCAN can turn an insulating sulfide or selenide with moments into a metal, as r²SCAN did GaV₄S₈ in our tests, though most such metals had no gap in HSE06 either.", "r²SCAN can give a metal moments that are too large, or that the real one lacks, and can choose the wrong order."], "caution": "The crystal's structure or ground state is in some doubt; see the notes after the results.", "values": {"band_gap_eV": 0.0, "gap_of_one_spin_eV": 1.56}, "structure": {"cell": {"a": 10.606}, "sites": [["Cu", "4a", 0, 0, 0], ["Mn", "16e", 0.6289, 0.6289, 0.6289], ["Al", "4c", 0.25, 0.25, 0.25], ["Se", "16e", 0.3814, 0.3814, 0.3814], ["Se", "16e", 0.8701, 0.8701, 0.8701]], "relaxed_in": "r²SCAN", "starting_structure": "a calculated one, made by putting other elements into a structure from the Materials Project or the Crystallography Open Database and relaxing it with the learned potential PET-OMat"}, "ground_state": {"method": "r²SCAN", "program": "dft", "energy_above_hull_meV_per_atom": 24, "band_gap_eV": 0.0, "magnetic_order": "ferromagnetic"}, "notes_on_the_results": {"notes": ["It is a half-metal in HSE06: the minority spin has a gap of 1.56 eV, with the Fermi level about 0.6 eV above the gap's lower edge.", "In r²SCAN it is a half-metal too.", "The remaining notes are on the crystal's structure and ground state.", "The Mn ions lie on a symmetry axis and, by a rough count from the net moment, may have their d level partly filled, and no run started from a Jahn–Teller distortion that alternates from ion to ion. So r²SCAN could have missed a gap that needs such a distortion, or an order of the orbitals or charges."]}, "run_times": {"this_property": ["HSE06 single point with band energies (14 atoms, 4×4×4 k-mesh, bands at 3 k-points, spin-polarised): 5.3 min on 16 vCPUs (AMD EPYC).", "HSE06 single point with band energies (14 atoms, 4×4×4 k-mesh, bands at 3 k-points, spin-polarised): 2.4 min on 32 vCPUs (AMD EPYC).", "PBEsol+U single point, 2 runs (14 atoms, 2×2×2 k-mesh, spin-polarised): 10 to 11 s each on 4 vCPUs (AMD EPYC).", "PBEsol+U search for the lowest filling of the orbitals (14 atoms, 2×2×2 k-mesh, spin-polarised, light settings): 9 s on 4 vCPUs (AMD EPYC).", "Together these used 2.7 vCPU-hours."]}}